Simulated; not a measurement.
{"series": "Ions by the loss of NH2 from Bi(NH2)ₙ, in the gas", "what_changes": "the number of NH2 ligands, n", "about": "These values are gathered from the members' own records, and the series may have further members that aren't given here. A pair of members is compared in the methods that have both. The methods disagree on it if two put it in opposite orders, each by more than any stated margin, and it's otherwise too close to tell if one is within that margin. Signs are counted likewise. A percentage is null where the mean size is within the margin. Agreement between methods doesn't show that they're right.", "quantities": [{"quantity": "the threshold at 0 K of dissociative attachment, with the electron on what is lost, in eV", "methods_and_checks": ["A threshold is the least energy that an electron has to bring for the parts at rest, with no barrier or resonance calculated, and a negative one means that the step gives out energy. Single points in PySCF, in a triple-zeta basis with diffuse functions (quadruple zeta for CCSD(T)), on ωB97X-D3(BJ) structures, with a shared spin–orbit shift and, unless the value is vertical, zero-point energy. A member may never have been made. Each ion has the lowest form that any start reached. Other isomers weren't searched for, and may lie lower. Thresholds of attachment aren't checked against measurements."], "members": [{"member": "e⁻ + Bi(NH2) → Bi + NH2⁻", "ωB97M-V": 1.4, "PBE0-D3(BJ)": 1.49, "r²SCAN-D4": 1.43, "B2GP-PLYP-D3(BJ)": 1.38, "CCSD(T)": 1.2}, {"member": "e⁻ + Bi(NH2)2 → Bi(NH2) + NH2⁻", "ωB97M-V": 1.31, "PBE0-D3(BJ)": 1.39, "r²SCAN-D4": 1.33, "B2GP-PLYP-D3(BJ)": 1.3, "CCSD(T)": 1.2}, {"member": "e⁻ + Bi(NH2)3 → Bi(NH2)2 + NH2⁻", "ωB97M-V": 1.82, "PBE0-D3(BJ)": 1.89, "r²SCAN-D4": 1.82, "B2GP-PLYP-D3(BJ)": 1.82, "CCSD(T)": 1.78}], "agreement": {"margin": 0.05, "all methods": {"on_each_member's_sign": {"agree": 3, "disagree": 0}, "on_each_pair's_order": {"agree": 2, "disagree": 0, "too_close_to_tell": 1}}, "PBE0-D3(BJ) against ωB97M-V": {"on_each_member's_sign": {"agree": 3, "disagree": 0}, "on_each_pair's_order": {"agree": 3, "disagree": 0}, "mean_difference": 0.08, "mean_absolute_difference_as_percent_of_the_mean_size": 5.3, "mean_absolute_difference_in_changes_between_members_as_percent_of_their_mean_size": 3.9}, "r²SCAN-D4 against ωB97M-V": {"on_each_member's_sign": {"agree": 3, "disagree": 0}, "on_each_pair's_order": {"agree": 3, "disagree": 0}, "mean_difference": 0.0167, "mean_absolute_difference_as_percent_of_the_mean_size": 1.1, "mean_absolute_difference_in_changes_between_members_as_percent_of_their_mean_size": 5.9}, "B2GP-PLYP-D3(BJ) against ωB97M-V": {"on_each_member's_sign": {"agree": 3, "disagree": 0}, "on_each_pair's_order": {"agree": 3, "disagree": 0}, "mean_difference": -0.01, "mean_absolute_difference_as_percent_of_the_mean_size": 0.7, "mean_absolute_difference_in_changes_between_members_as_percent_of_their_mean_size": 3.9}, "CCSD(T) against ωB97M-V": {"on_each_member's_sign": {"agree": 3, "disagree": 0}, "on_each_pair's_order": {"agree": 2, "disagree": 0, "too_close_to_tell": 1}, "mean_difference": -0.117, "mean_absolute_difference_as_percent_of_the_mean_size": 7.7, "mean_absolute_difference_in_changes_between_members_as_percent_of_their_mean_size": 31.4}}}, {"quantity": "the threshold at 0 K of dissociative ionisation, in eV", "methods_and_checks": ["A threshold is the least energy that an electron has to bring for the parts at rest, with no barrier or resonance calculated, and a negative one means that the step gives out energy. Single points in PySCF, in a triple-zeta basis with diffuse functions (quadruple zeta for CCSD(T)), on ωB97X-D3(BJ) structures, with a shared spin–orbit shift and, unless the value is vertical, zero-point energy. A member may never have been made. Each ion has the lowest form that any start reached. Other isomers weren't searched for, and may lie lower. The check that follows covers only the members that are marked as within it. On 16 measured thresholds of dissociative ionisation (of halomethanes, three hydrides and three carbonyls), ωB97M-V is off by a mean of 0.25 eV (2.1%), which passes the limit of 3% that was set beforehand, as do its trends."], "members": [{"member": "e⁻ + Bi(NH2) → Bi⁺ + NH2 + 2 e⁻", "note": "One determinant may give only part of the spin–orbit lowering of the free Bi⁺, so thresholds that produce it may be too high.", "ωB97M-V": 9.29, "PBE0-D3(BJ)": 9.39, "r²SCAN-D4": 9.44, "B2GP-PLYP-D3(BJ)": 9.25, "CCSD(T)": 9.23}, {"member": "e⁻ + Bi(NH2)2 → Bi(NH2)⁺ + NH2 + 2 e⁻", "ωB97M-V": 9.3, "PBE0-D3(BJ)": 9.29, "r²SCAN-D4": 9.25, "B2GP-PLYP-D3(BJ)": 9.21, "CCSD(T)": 9.23}, {"member": "e⁻ + Bi(NH2)3 → Bi(NH2)2⁺ + NH2 + 2 e⁻", "ωB97M-V": 9.08, "PBE0-D3(BJ)": 9.0, "r²SCAN-D4": 8.92, "B2GP-PLYP-D3(BJ)": 8.98, "CCSD(T)": 9.06}], "agreement": {"margin": 0.05, "all methods": {"on_each_member's_sign": {"agree": 3, "disagree": 0}, "on_each_pair's_order": {"agree": 2, "disagree": 0, "too_close_to_tell": 1}}, "PBE0-D3(BJ) against ωB97M-V": {"on_each_member's_sign": {"agree": 3, "disagree": 0}, "on_each_pair's_order": {"agree": 2, "disagree": 0, "too_close_to_tell": 1}, "mean_difference": 0.00333, "mean_absolute_difference_as_percent_of_the_mean_size": 0.7, "mean_absolute_difference_in_changes_between_members_as_percent_of_their_mean_size": 81.8}, "r²SCAN-D4 against ωB97M-V": {"on_each_member's_sign": {"agree": 3, "disagree": 0}, "on_each_pair's_order": {"agree": 2, "disagree": 0, "too_close_to_tell": 1}, "mean_difference": -0.02, "mean_absolute_difference_as_percent_of_the_mean_size": 1.3, "mean_absolute_difference_in_changes_between_members_as_percent_of_their_mean_size": 140.9}, "B2GP-PLYP-D3(BJ) against ωB97M-V": {"on_each_member's_sign": {"agree": 3, "disagree": 0}, "on_each_pair's_order": {"agree": 2, "disagree": 0, "too_close_to_tell": 1}, "mean_difference": -0.0767, "mean_absolute_difference_as_percent_of_the_mean_size": 0.8, "mean_absolute_difference_in_changes_between_members_as_percent_of_their_mean_size": 27.3}, "CCSD(T) against ωB97M-V": {"on_each_member's_sign": {"agree": 3, "disagree": 0}, "on_each_pair's_order": {"agree": 2, "disagree": 0, "too_close_to_tell": 1}, "mean_difference": -0.05, "mean_absolute_difference_as_percent_of_the_mean_size": 0.5, "mean_absolute_difference_in_changes_between_members_as_percent_of_their_mean_size": 22.7}}}, {"quantity": "the threshold at 0 K of dissociative attachment, with the electron on what remains, in eV", "methods_and_checks": ["A threshold is the least energy that an electron has to bring for the parts at rest, with no barrier or resonance calculated, and a negative one means that the step gives out energy. Single points in PySCF, in a triple-zeta basis with diffuse functions (quadruple zeta for CCSD(T)), on ωB97X-D3(BJ) structures, with a shared spin–orbit shift and, unless the value is vertical, zero-point energy. A member may never have been made. Each ion has the lowest form that any start reached. Other isomers weren't searched for, and may lie lower. Thresholds of attachment aren't checked against measurements."], "members": [{"member": "e⁻ + Bi(NH2) → Bi⁻ + NH2", "ωB97M-V": 0.93, "PBE0-D3(BJ)": 0.92, "r²SCAN-D4": 0.84, "B2GP-PLYP-D3(BJ)": 0.98, "CCSD(T)": 0.89}, {"member": "e⁻ + Bi(NH2)2 → Bi(NH2)⁻ + NH2", "ωB97M-V": 0.97, "PBE0-D3(BJ)": 0.97, "r²SCAN-D4": 0.93, "B2GP-PLYP-D3(BJ)": 1.01, "CCSD(T)": 0.95}, {"member": "e⁻ + Bi(NH2)3 → Bi(NH2)2⁻ + NH2", "ωB97M-V": 1.34, "PBE0-D3(BJ)": 1.37, "r²SCAN-D4": 1.34, "B2GP-PLYP-D3(BJ)": 1.38, "CCSD(T)": 1.34}], "agreement": {"margin": 0.05, "all methods": {"on_each_member's_sign": {"agree": 3, "disagree": 0}, "on_each_pair's_order": {"agree": 2, "disagree": 0, "too_close_to_tell": 1}}, "PBE0-D3(BJ) against ωB97M-V": {"on_each_member's_sign": {"agree": 3, "disagree": 0}, "on_each_pair's_order": {"agree": 2, "disagree": 0, "too_close_to_tell": 1}, "mean_difference": 0.00667, "mean_absolute_difference_as_percent_of_the_mean_size": 1.2, "mean_absolute_difference_in_changes_between_members_as_percent_of_their_mean_size": 9.8}, "r²SCAN-D4 against ωB97M-V": {"on_each_member's_sign": {"agree": 3, "disagree": 0}, "on_each_pair's_order": {"agree": 2, "disagree": 0, "too_close_to_tell": 1}, "mean_difference": -0.0433, "mean_absolute_difference_as_percent_of_the_mean_size": 4.0, "mean_absolute_difference_in_changes_between_members_as_percent_of_their_mean_size": 22.0}, "B2GP-PLYP-D3(BJ) against ωB97M-V": {"on_each_member's_sign": {"agree": 3, "disagree": 0}, "on_each_pair's_order": {"agree": 2, "disagree": 0, "too_close_to_tell": 1}, "mean_difference": 0.0433, "mean_absolute_difference_as_percent_of_the_mean_size": 4.0, "mean_absolute_difference_in_changes_between_members_as_percent_of_their_mean_size": 2.4}, "CCSD(T) against ωB97M-V": {"on_each_member's_sign": {"agree": 3, "disagree": 0}, "on_each_pair's_order": {"agree": 2, "disagree": 0, "too_close_to_tell": 1}, "mean_difference": -0.02, "mean_absolute_difference_as_percent_of_the_mean_size": 1.9, "mean_absolute_difference_in_changes_between_members_as_percent_of_their_mean_size": 9.8}}}]}